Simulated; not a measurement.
{"formula": "HfTaB2", "space_group": "Amm2", "property": "orbital make-up of the electronic states", "method": {"name": "r²SCAN, with Löwdin's projections of the states", "program": "our DFT code", "known_error": "In our tests on 61 crystals, our DFT code and VASP agreed within 0.05 eV on a centre and 1 point on a share nine times in ten, but another choice of orbitals often changes a share by 10 to 60% of itself, and typically moves a centre by 0.1 eV, or by 0.3 for an early metal's d and 0.7 for a metal's p."}, "notes": ["Our DFT code projects the states on free atoms' orbitals, made orthogonal by Löwdin's method, and our own script averages over energy, so counts and shares are approximate.", "A shell's centre is the mean energy of the middle 80% of its filled states, over all its element's atoms, and its marks are the means around their 10% and 90% points. Its count includes its share of the bonds, so a formally empty shell has one too.", "Energies are from the Fermi level, and states are counted down to −17 eV. A shell may have gaps between its marks, so its centre is a mean and needn't be a level. Weight in a distant band can pull a mark far out, and the centre too.", "Densities of states are of both spins, and are converged to about 5%, except beside narrow peaks and in dips. Those at the Fermi level are averaged over about 0.1 eV, so beside a steep edge they take in its tail.", "The rest of the states lies in shells that aren't named, such as most elements' outer s, or in no orbital, as between the atoms. Most metals' empty p shells aren't projected on, so their neighbours' counts and shares take in part of that weight.", "These states are calculated without spin–orbit coupling, which would split Hf 5d and Ta 5d."], "values": {"filled_shells": {"Hf 5d": {"electrons_per_atom": 3.0, "centre_eV": -2.66, "lower_mark_eV": -7.3, "upper_mark_eV": -0.6}, "Ta 5d": {"electrons_per_atom": 3.9, "centre_eV": -2.58, "lower_mark_eV": -6.8, "upper_mark_eV": -0.6}, "B 2p": {"electrons_per_atom": 2.5, "centre_eV": -3.94, "lower_mark_eV": -8.2, "upper_mark_eV": -1.6}}, "states_at_the_fermi_level_per_eV_per_atom": 0.3, "mean_states_per_eV_per_atom_in_ranges_from_the_fermi_level": {"−1.5 to 0 eV": 0.48, "−0.3 to 0 eV": 0.34, "0 to 0.3 eV": 0.26, "0 to 1.5 eV": 0.21}, "shares_at_the_fermi_level_percent": {"Ta 5d": 45, "Hf 5d": 39, "B 2p": 12, "the rest": 4}, "states_at_the_fermi_level_per_eV_per_atom_of_its_element": {"Hf 5d": 0.46, "Ta 5d": 0.53, "B 2p": 0.073}}, "structure": {"cell": {"a": 3.159, "b": 3.374, "c": 9.007}, "sites": [["Hf", "2a", 0, 0, 0], ["Ta", "2b", 0.5, 0, 0.2884], ["B", "2a", 0, 0, 0.7068], ["B", "2b", 0.5, 0, 0.5961]], "relaxed_in": "r²SCAN", "starting_structure": "a calculated one from the Materials Project"}, "ground_state": {"method": "r²SCAN", "program": "our DFT code", "energy_above_hull_meV_per_atom": 10, "magnetic_order": "none"}, "notes_on_the_results": {"notes": ["Within 1.5 eV of the Fermi level the density of states, per eV and atom and averaged over about 0.1 eV, is highest (0.77) at −0.90 eV. It stays above half of that from −1.38 to −0.63 eV. Within 1.5 eV of the Fermi level it is lowest (0.14) at +1.00 eV."]}, "run_times": {"this_property": ["Our DFT code, r²SCAN single point with density of states (4 atoms, 11×11×11 k-mesh, 21×21×21 k-mesh for the density of states): 21 s on 16 vCPUs (AMD EPYC)."]}}